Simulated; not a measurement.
{"formula": "CaGe2F6", "space_group": "C2/c", "property": "elastic stiffness", "method": {"name": "r²SCAN, from the stresses under strains of about 1% with the atoms relaxed, at 0 K", "program": "dft", "known_error": "In our tests of r²SCAN on semiconductors and insulators without moments, the bulk modulus was typically 6% from the measured one (167 crystals), and the shear modulus 4%, mostly too high (57)."}, "notes": ["The constants are the independent ones, in Voigt's notation, with x along a and y in the plane of a and b.", "The first three moduli are a polycrystal's, as Hill's means of Reuss's and Voigt's bounds, and they give the sound speeds and the Debye temperature. The hydrostatic bulk modulus is a single crystal's, in the limit of zero pressure. The minimum conductivity is Cahill's estimate of what vibrations alone would carry in the same solid fully disordered, at high temperature, and isn't the crystal's.", "An elastically stable crystal can still have unstable vibrations.", "The remaining notes are on the crystal's structure and ground state.", "The gap of a halide in r²SCAN is typically 25 to 35% too narrow, by our tests."], "caution": "Some of these results are doubtful; see the notes after them.", "structure": {"cell": {"a": 11.062, "b": 8.427, "c": 8.383, "beta": 113.55}, "sites": [["Ca", "4e", 0, 0.236, 0.25], ["Ge", "8f", 0.3259, 0.3306, 0.232], ["F", "8f", 0.1204, -0.0384, 0.7029], ["F", "8f", 0.1589, 0.3834, 0.2176], ["F", "8f", 0.1229, 0.2279, 0.5378]], "relaxed_in": "r²SCAN", "starting_structure": "a calculated one from the Alexandria database"}, "values": {"bulk_modulus_GPa": 5.3, "shear_modulus_GPa": 4.6, "young_modulus_GPa": 10.7, "poisson_ratio": 0.16, "elastically_stable": true, "elastic_constants_GPa": {"C11": 39.9, "C12": 11.3, "C13": -10.3, "C22": 8.5, "C23": -1.5, "C33": 14.7, "C44": 2.4, "C55": 4.8, "C66": 7.9, "C15": 1.2, "C25": -1.4, "C35": 4.7, "C46": 2.6}, "density_g_per_cm3": 2.78, "hydrostatic_bulk_modulus_GPa": 3.7, "bulk_modulus_bounds_GPa": [3.7, 6.9], "shear_modulus_bounds_GPa": [2.0, 7.3], "universal_anisotropy_index": 14, "bulk_over_shear_modulus": 1.14, "young_moduli_along_x_y_z_GPa": [10.2, 3.1, 4.5], "linear_compressibilities_along_x_y_z_per_TPa": [68.2, 28.2, 177], "longitudinal_sound_speed_km_per_s": 2.03, "transverse_sound_speed_km_per_s": 1.29, "mean_sound_speed_km_per_s": 1.42, "debye_temperature_K": 156, "minimum_lattice_thermal_conductivity_W_per_m_K": 0.35}, "ground_state": {"method": "r²SCAN", "program": "dft", "energy_above_hull_meV_per_atom": 62, "magnetic_order": "none"}, "notes_on_the_results": {"notes": ["The crystal is so anisotropic that its polycrystal's moduli are only a rough guide.", "Its softest strain costs so little that a small error could make it unstable, so the shear modulus, and all that follows from that, is rough.", "The remaining notes are on the crystal's structure and ground state.", "The crystal's relaxation moved far from the starting structure.", "Another structure of this formula, one built by analogy in space group P-1, lies 27 meV per atom below the crystal."]}, "run_times": {"this_property": ["r²SCAN relaxation in a fixed cell for the elastic constants, 9 runs (18 atoms, 60 k-points): from 10 s (2 steps) to 32 s (6 steps) on 16 vCPUs (AMD EPYC), summing to 2.9 min."]}}